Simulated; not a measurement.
{"title": "SiH₂Cl₂(g) → SiHCl₂* + H*, at the two atoms of one dimer (bare Si and bare Sb) on Si(001)-2×1", "sort": "dissociative adsorption", "process": "epitaxy on Si from the vapour, or its doping, pretreatment or contamination", "equation": "SiH₂Cl₂(g) → SiHCl₂* + H*", "surface": "Si(001)-2×1: rows of dimers, eight to a cell. It is clean. The site is the two atoms of one dimer (Si and Sb), which are bare. In the equation, * marks a group on the surface.", "molecules": ["dichlorosilane"], "series": [{"series": "dissociative adsorption, as the site's atoms change (reaction: SiH₂Cl₂(g) → SiHCl₂* + H*; crystal: Si; face: (001)-2×1; cover of the other sites: none; site: the two atoms of one dimer)", "what_changes": "the site's atoms", "here": "at the two atoms of one dimer (bare Si and bare Sb)"}, {"series": "dissociative adsorption, as the reaction changes (crystal: Si; face: (001)-2×1; cover of the other sites: none; at the two atoms of one dimer (bare Si and bare Sb))", "what_changes": "the reaction", "here": "SiH₂Cl₂(g) → SiHCl₂* + H*"}], "method": {"slab": "The slab has 7 atomic layers, and was built at the bulk's r²SCAN+rVV10 lattice constants. Its lowest two layers are held, as is the underside's ending of H. The top's reconstruction and cover were chosen, and weren't tested against others. For this record DFT relaxed all but the 64 held atoms of the slab's 144 (Si₁₁₁SbH₃₂), in a periodic cell of 15.37 by 15.37 Å at 90° (2.36 nm²) that is 25 Å high.", "dft": "Plane-wave PAW DFT in our DFT code, with a cutoff of 510 eV (around which the plane waves fade out), the single k-point (0.25, 0.25), Gaussian smearing of 0.02 eV and a dipole correction. Each gas is one molecule in a box, at the same cutoff. Structures were converged on r²SCAN+rVV10's own forces, to 0.03 eV/Å unless a doubt says otherwise, by our optimiser, in which a learned potential only chooses the next point. Each energy is then a single point with a search for lower electronic states, magnetic ones included. The values in HSE06-D3(BJ), rev-vdW-DF2 and RPBE are such single points on r²SCAN+rVV10's structures, and not those methods' own minima or saddles. RPBE has no dispersion term, so can put a state that dispersion binds, as it does a large adsorbed molecule, far too high.", "search": "Paths were searched with the potential PET-MAD (PET-MAD-S 1.6, learned from r²SCAN without spin), with D3(BJ) added. From 2 choices of reacting atoms it relaxed 679 poses with the bonds half made, tried to climb from 81 of them to saddles, and drove the bonds from 108 other starts, and found 44 paths, repeats included. The choices were of these sorts: SiHCl₂ goes to the Si atom and H to the Sb atom; SiHCl₂ goes to the Sb atom and H to the Si atom. Some of those tries were on this slab with its other bare atoms of group IV capped by H, since the potential can let them catch the fragments. A saddle from there was only a first guess on the bare slab. 4 of the lowest paths were then tried in DFT. The record gives one that runs downhill from the gas if there is one, and otherwise the lowest, preferring those without side reactions. Each saddle has a negative curvature in DFT, and was followed down on both sides. A lower path, or another reaction altogether, may exist. Any barrier between the gas and the path's start wasn't searched for in DFT.", "zero_point_terms": "They are harmonic, from the vibrations of 11 atoms at and around the reacting bonds, with all the others held. Each is for r²SCAN+rVV10's own states, and needn't suit a method whose value is between others.", "warnings": "The optimiser's points go through the program's interface for dynamics, which can warn of a trajectory's energy whenever the search jumps to an unrelated structure. A real change of electronic state at a given structure shows against its single point, and is then listed as a doubt."}, "known_errors": ["This sort of step missed our check against measurements. Against 3 measured activation energies of hydrides' and HCl's sticking on Si(001) and Ge(001), with zero-point terms added and the lowest of our mechanisms for each, r²SCAN+rVV10 was off by 0.33 eV on average (98% of their mean size), and too low in each. On the same structures the error was 0.26 eV (77%) in HSE06-D3(BJ), 0.21 eV (62%) in rev-vdW-DF2, 0.19 eV (57%) in RPBE. An apparent activation energy of sticking is only a rough measure of the saddle's energy from the gas.", "In 94 random steps of this kind, a second search with two to four times the tries found a path more than 0.1 eV lower, or one with no barrier, in 6, where barriers averaged 1.0 eV. Six slower ones hadn't ended, and neither search can find a mechanism that wasn't among its routes.", "On our structures, mostly of non-metals, VASP's single points repeated 133 of r²SCAN+rVV10's barriers to 0.008 eV on average (1% of their mean size), and 159 reaction energies to 0.012 eV (1%). A finer k-mesh moved such values by under 0.01 eV on average (under 1%), and by 0.17 eV at most.", "Energies are electronic ones, extrapolated to no smearing, with no zero-point, thermal or entropy terms and no spin–orbit coupling. They hold for this slab and coverage, and the slab's size wasn't varied for this case."], "doubts": ["Some of these results are doubtful; see the notes after them."], "reacting_bonds": {"site_and_mechanism": "SiHCl₂ goes to the Sb atom and H to the Si atom", "bonds_to_form": ["Si145–Sb12", "H148–Si11"], "bonds_to_break": ["Si145–H148"]}, "outcome": "One saddle was found on the path. After that the atoms had to be dragged into the product's bonding, and fell out of it when they were let go, so the path's end is no minimum.", "values": [{"quantity": "barrier, for a part of the step", "definition": "The energy of the saddle less that of the adsorbed complex. The path itself starts 0.21 eV above the latter, and no barrier between those two was calculated.", "eV": {"r²SCAN+rVV10": 0.35, "HSE06-D3(BJ)": 0.36, "rev-vdW-DF2": 0.33, "RPBE": 0.35}, "agreement": "The slab's 3 methods with dispersion span 0.03 eV, or 9% of r²SCAN+rVV10's value.", "zero_point_term_to_add_eV": {"r²SCAN+rVV10": -0.05}}, {"quantity": "saddle's energy from the gas, for a part of the step", "definition": "The energy of the saddle less that of the reactants apart. It's negative where the saddle lies below the gas's level.", "eV": {"r²SCAN+rVV10": -0.14, "HSE06-D3(BJ)": -0.3, "rev-vdW-DF2": -0.15, "RPBE": 0.52}, "agreement": "The slab's 3 methods with dispersion agree on the sign, and span 0.16 eV, or 114% of r²SCAN+rVV10's value. RPBE, without dispersion, has the opposite sign to r²SCAN+rVV10.", "zero_point_term_to_add_eV": {"r²SCAN+rVV10": -0.04}}, {"quantity": "adsorption energy", "definition": "The energy of the adsorbed complex less that of the reactants apart. It's negative where the gas binds, before it reacts. Only places near the reacting sites were searched.", "eV": {"r²SCAN+rVV10": -0.49, "HSE06-D3(BJ)": -0.66, "rev-vdW-DF2": -0.49, "RPBE": 0.17}, "agreement": "The slab's 3 methods with dispersion agree on the sign, and span 0.17 eV, or 35% of r²SCAN+rVV10's value. RPBE, without dispersion, has the opposite sign to r²SCAN+rVV10.", "zero_point_term_to_add_eV": {"r²SCAN+rVV10": 0.01}}, {"quantity": "reaction energy to the lowest product found", "definition": "The same equation's energy, to the lowest product of a separate search over sites and conformers, which a learned potential proposed and DFT relaxed. No path to that product was calculated. This case's series take this value. Its route or site, before it relaxed: SiHCl₂ goes to the Sb atom and H to the Si atom. In it Si11 is bonded to H148, Si23, Si27 and Sb12; Sb12 is bonded to Si24, Si145, Si28 and Si11; Si145 is bonded to H149, Cl146, Cl147 and Sb12; H148 is bonded to Si11.", "eV": {"r²SCAN+rVV10": -0.85, "HSE06-D3(BJ)": -1.07, "rev-vdW-DF2": -0.75, "RPBE": -0.06}, "agreement": "The slab's 3 methods with dispersion agree on the sign, and span 0.32 eV, or 38% of r²SCAN+rVV10's value. RPBE, without dispersion, has the same sign as r²SCAN+rVV10."}], "notes": ["Where two minima follow each other on the path, the saddle between them wasn't located. They can differ in conformation or in bonding.", "No rate is given, since the barrier or the vibrations that were calculated don't support one.", "HSE06-D3(BJ)'s values are less sure, since the program warned of the surface before the step, the saddle, intermediate 1 and the adsorbed complex (dispersion reference change)."], "states": {"about": "All of these are r²SCAN+rVV10's, unless a key names another method. An atom's number is its place in the cell, and a bonded neighbour is any atom within about 1.3 times the sum of the covalent radii, which at a saddle can be a mere contact. Energies count from the surface before the step, with any arriving gas far away. An imaginary wavenumber is from DFT's curvature along a direction that the optimiser's model gave, so its size is a lower limit. Stiff vibrations are the harmonic ones above 1300 cm⁻¹, of the atoms around the reacting bonds alone. Bader's charges are left out where their basins were doubtful, and on a slab with covalent bonds between like atoms, where their signs can mislead. Löwdin's are on another scale, and are too positive by the electrons that their orbitals miss, as their mean shows. Atoms' moments are Hirshfeld's. A slab's gap and edges are those of the whole thin slab at its k-points, surface states and underside included, so they aren't the material's own. Those points omit Γ, so they can overstate even the slab's gap, and serve only to compare states. Where a molecule has no bound empty level, its LUMO is a state of its box. The dipole is the whole cell's, and is positive where its positive end is on top.", "in_order": [{"state": "the surface before the step", "is": "a minimum", "bonded_neighbours_Å": {"Si11": "Si27 2.34, Si23 2.34, Sb12 2.65", "Sb12": "Si24 2.62, Si28 2.62, Si11 2.65"}, "loewdin_charges_e": {"Si11": 0.03, "Sb12": 0.14, "mean of all atoms": 0.04}, "moments_muB": {"cell": 1.0, "Si11": 0.58}, "gap_eV": {"r²SCAN+rVV10": 0.49, "HSE06-D3(BJ)": 0.82}, "band_edges_from_the_vacuum_eV": {"r²SCAN+rVV10": {"highest_filled": -5.18, "lowest_empty": -4.69}, "HSE06-D3(BJ)": {"highest_filled": -5.3, "lowest_empty": -4.48}}, "dipole_e_Å": -0.27}, {"state": "the arriving gas", "is": "a molecule of SiH₂Cl₂", "lengths_Å": {"Si145–H148": 1.47}, "stiff_vibrations_per_cm": [2268, 2280], "bonded_neighbours_Å": {"Si145": "H148 1.47, H149 1.47, Cl146 2.04, Cl147 2.04", "H148": "Si145 1.47"}, "loewdin_charges_e": {"Si145": 0.97, "H148": -0.08, "mean of all atoms": 0.07}, "homo_lumo_gap_eV": {"r²SCAN+rVV10": 7.38, "HSE06-D3(BJ)": 8.03}}, {"state": "the adsorbed complex", "is": "a minimum off the path, the lowest that was found with the gas whole, which may lie at another site", "energy_eV": -0.49, "lengths_Å": {"Si145–H148": 1.47, "Cl147–Si14": 2.65, "Si145–Si10": 3.76}, "stiff_vibrations_per_cm": [2267, 2308], "bonded_neighbours_Å": {"Si10": "Si9 2.33, Si22 2.38, Si26 2.38", "Si14": "Si26 2.34, Si30 2.35, Si13 2.39, Cl147 2.65", "Si145": "H149 1.47, H148 1.47, Cl146 2.03, Cl147 2.10", "Cl147": "Si145 2.10, Si14 2.65", "H148": "Si145 1.47"}, "loewdin_charges_e": {"Si10": -0.18, "Si14": 0.26, "Si145": 0.93, "Cl147": -0.13, "H148": -0.09, "mean of all atoms": 0.04}, "moments_muB": {"cell": 1.0, "Si11": 0.56}, "gap_eV": {"r²SCAN+rVV10": 0.57, "HSE06-D3(BJ)": 0.91}, "dipole_e_Å": -0.06, "other_bonds_since_the_reactants": "Si14–Cl147 formed"}, {"state": "the path's start", "is": "a minimum", "energy_eV": -0.28, "lengths_Å": {"Si145–Sb12": 5.56, "H148–Si11": 3.11, "Si145–H148": 1.48}}, {"state": "the saddle", "is": "a saddle", "energy_eV": -0.14, "lengths_Å": {"Si145–Sb12": 4.81, "H148–Si11": 2.23, "Si145–H148": 1.53}, "angles_deg": {"H148–Si145–Sb12": 22, "Si145–H148–Si11": 161}, "imaginary_wavenumber_per_cm": 250, "stiff_vibrations_per_cm": [1750, 2233], "bonded_neighbours_Å": {"Si11": "Si23 2.32, Si27 2.36, Sb12 2.65", "Sb12": "Si28 2.61, Si24 2.61, Si11 2.65", "Si145": "H149 1.48, H148 1.53, Cl147 2.06, Cl146 2.07", "H148": "Si145 1.53"}, "loewdin_charges_e": {"Si11": 0.06, "Sb12": 0.13, "Si145": 0.86, "H148": -0.1, "mean of all atoms": 0.04}, "moments_muB": {"cell": 1.0, "Si8": 0.5, "Si11": 0.25, "Si7": -0.15}, "gap_eV": {"r²SCAN+rVV10": 0.5, "HSE06-D3(BJ)": 0.82}, "dipole_e_Å": -0.34}, {"state": "intermediate 1", "is": "a minimum", "energy_eV": -2.54, "lengths_Å": {"Si145–Sb12": 5.57, "H148–Si11": 1.49, "Si145–H148": 4.1}, "stiff_vibrations_per_cm": [2154, 2235], "bonded_neighbours_Å": {"Si11": "H148 1.49, Si23 2.35, Si27 2.36, Sb12 2.67", "Sb12": "Si28 2.61, Si24 2.62, Si11 2.67", "Si145": "H149 1.48, Cl147 2.06, Cl146 2.07, Si7 2.33", "H148": "Si11 1.49"}, "loewdin_charges_e": {"Si11": 0.15, "Sb12": 0.11, "Si145": 0.8, "H148": -0.04, "mean of all atoms": 0.04}, "moments_muB": {"cell": 1.0, "Si8": 0.58}, "gap_eV": {"r²SCAN+rVV10": 0.62, "HSE06-D3(BJ)": 0.99}, "dipole_e_Å": -0.26, "other_bonds_since_the_reactants": "Si7–Si145 formed"}, {"state": "the path's end", "is": "no minimum, but the point to which the atoms were dragged", "energy_eV": -0.88, "lengths_Å": {"Si145–Sb12": 3.15, "H148–Si11": 1.48, "Si145–H148": 3.6}, "other_bonds_since_the_reactants": "Si7–Si145 formed"}]}, "structures": {"about": "Positions in Å of the reacting groups and the atoms that hold them, with the vacuum along +z. The slab is periodic in its plane, so two bonded atoms may be printed a cell apart. The minima and saddles are r²SCAN+rVV10's.", "the path's start": "Si11 8.32 7.72 14.96; Sb12 10.93 7.71 15.47; Si23 7.77 5.78 13.78; Si24 11.44 5.79 13.76; Si27 7.80 9.68 13.79; Si28 11.42 9.60 13.73; Si145 6.94 4.83 18.05; Cl146 5.39 4.26 16.83; Cl147 7.93 3.18 18.71; H148 7.85 5.68 17.26; H149 6.36 5.53 19.21", "the saddle": "Si11 8.35 7.65 14.88; Sb12 10.94 7.68 15.45; Si23 7.78 5.75 13.68; Si24 11.45 5.77 13.75; Si27 7.79 9.68 13.82; Si28 11.43 9.60 13.74; Si145 7.38 5.20 17.51; Cl146 5.56 4.50 16.81; Cl147 8.48 3.75 18.48; H148 8.06 6.13 16.50; H149 7.00 6.11 18.60"}, "notes_on_the_results": {"doubts": ["In at least one state a bare dimer is flat, with opposed spins, where the clean face's are buckled. ", "The program warned of the lowest product in HSE06-D3(BJ) (dispersion reference change).", "Another proposed path, which might be lower, came to nothing in DFT. A self-consistent calculation didn't converge."]}, "run_times": ["relaxations with the learned potential PET-MAD and D3(BJ) (144 atoms): 79 s on 8 vCPUs (AMD EPYC).", "r²SCAN+rVV10 relaxation in our DFT code, with the learned potential PET-MAD choosing the steps, 17 runs (144 to 149 atoms): 289 to 3,343 s each on 16 vCPUs (AMD EPYC, Intel Xeon).", "r²SCAN+rVV10 single point in our DFT code, with a search for lower electronic states, 21 runs (144 to 149 atoms): 114 to 624 s each on 16 vCPUs (AMD EPYC, Intel Xeon, Intel Xeon 6975P-C, Intel Xeon Platinum 8488C).", "search for the step's paths with the learned potential PET-MAD and D3(BJ), 4 runs (149 to 163 atoms): 1,776 to 22,095 s each on 16 vCPUs (AMD EPYC).", "r²SCAN+rVV10 relaxation of a molecule in our DFT code, with the learned potential PET-MAD choosing the steps (5 atoms): 17 s on 8 vCPUs (AMD EPYC).", "r²SCAN+rVV10 single point of a molecule in our DFT code, with a search for lower electronic states (5 atoms): 21 s on 8 vCPUs (AMD EPYC).", "r²SCAN+rVV10 search for saddles and their ends in our DFT code, with the learned potential PET-MAD choosing the steps, 2 runs (149 atoms): 24,738 to 54,034 s each on 16 vCPUs (Intel Xeon).", "search for the lowest product with the learned potential PET-MAD and D3(BJ) (149 atoms): 227 s on 16 vCPUs (Intel Xeon).", "rev-vdW-DF2 single point of a molecule in our DFT code, with a search for lower electronic states (5 atoms): 11 s on 8 vCPUs (AMD EPYC).", "RPBE single point of a molecule in our DFT code, with a search for lower electronic states (5 atoms): 7 s on 8 vCPUs (AMD EPYC).", "HSE06-D3(BJ) single point of a molecule in our DFT code, with a search for lower electronic states (5 atoms): 16 s on 8 vCPUs (AMD EPYC).", "rev-vdW-DF2 single point in our DFT code, with a search for lower electronic states, 4 runs (144 to 149 atoms): 135 to 185 s each on 16 vCPUs (AMD EPYC, Intel Xeon, Intel Xeon 6975P-C).", "RPBE single point in our DFT code, with a search for lower electronic states, 4 runs (144 to 149 atoms): 94 to 213 s each on 16 vCPUs (AMD EPYC, Intel Xeon, Intel Xeon Platinum 8488C).", "HSE06-D3(BJ) single point in our DFT code, with a search for lower electronic states (144 atoms): 23 s on one H200.", "HSE06-D3(BJ) single point in our DFT code, with a search for lower electronic states, 3 runs (149 atoms): 22 to 23 s each on one H100.", "r²SCAN+rVV10 force constants by finite differences in our DFT code, 6 runs (144 to 149 atoms): 1,305 to 6,576 s each on 16 vCPUs (AMD EPYC, AMD EPYC 9755, Intel Xeon).", "r²SCAN+rVV10 force constants by finite differences in our DFT code (5 atoms): 58 s on 8 vCPUs (AMD EPYC).", "rev-vdW-DF2 single points on 3 structures in our DFT code, with a search for lower electronic states (149 atoms): 566 s on 16 vCPUs (Intel Xeon).", "RPBE single points on 3 structures in our DFT code, with a search for lower electronic states (149 atoms): 747 s on 16 vCPUs (Intel Xeon).", "HSE06-D3(BJ) single points on 3 structures in our DFT code, with a search for lower electronic states (149 atoms): 71 s on one H100."]}